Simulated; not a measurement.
{"material": "Cr₃Ga on In₂AsP(001)", "family": "metallic compounds on III–V and II–VI semiconductors", "design": {"semiconductor": "In2AsP", "face": "(001)", "contact": "Cr3Ga"}, "name": "Cr₃Ga on In₂AsP(001)", "semiconductor": "In2AsP", "semiconductor_face": "(001)", "contact": "Cr3Ga", "contact_structure": "relaxed from COD 1524415", "contact_space_group": "Pm-3n", "spin": "none, so any magnetic order is left out", "terminating_element": null, "segregated_element": null, "method": "Periodic cells of alternating semiconductor and contact, each with two interfaces and its own orientation of the contact, which takes the strain. The learned potential PET-MAD chose each cell's endings and arrangement. Our DFT code then relaxed all but the semiconductor's middle in r²SCAN (PAW, 480 eV). A barrier joins r²SCAN's Fermi level to the bulk's HSE06 band edges through the electrostatic potential in that middle, with spin–orbit coupling in the valence edge. It and the interface energy are means of the cell's two interfaces. The interface energy is against the bulk semiconductor and the strained contact, whose strain energy is the learned potential's, at the chemical potentials given, which are in the middle of any range that is left free, and against the pure element for any added atoms. That with no reservoir has each cell at the potentials that favour it least, of those that the two crystals allow with the difference between the two mixed elements held as given. A relaxation has settled once its forces are under 0.12 eV/Å and the next step promises under 0.03 eV, or once they are under 0.35 eV/Å and two steps have gained under 0.03 eV.", "check_against_measurements": {"summary": "This method failed its comparison with measurements on such contacts. Against 47 published barriers of cleanly laid contacts on III–V crystals, nearly all pure metals and two on an antimony-covered face, it was 0.30 eV off (root mean square), and 0.19 eV too low on average. The difference between two contacts on one crystal was 0.22 eV off, which is worse than the 0.17 eV of predicting none, though the difference between two semiconductors under one metal did beat that. These compounds, the ordered alloys and interface energies are unchecked. So these values are this method's, and aren't known to be a real contact's.", "properties": {}}, "notes": ["with one cell, the barrier is that of the arrangement found, and another search could give a different one", "arsenic's chemical potential is against its layers as r²SCAN relaxed them, which lie much further apart than in grey arsenic", "every interface is clean and at 0 K; the search lets the outer 3 to 4 Å of each crystal mix, which for a reactive metal can take up most or all of the contact, as that may be only 11 Å thick", "the search is short and can miss the lowest arrangement, and the barriers have no image lowering or band bending", "the k-mesh is shifted to leave out the zone's centre, so states at a band's very edge aren't sampled; a negative barrier means that the Fermi level lies in the band, and its size is rough", "VASP supplied the band edges' small steps from the k-mesh to the true extrema, and the spin–orbit shift", "the two mixed elements' chemical potentials differ as the energies of formation of InAs and InP do, or as nearly as the contact allows", "In₂AsP is an ordered crystal, which stands for the alloy with equal parts"], "caution": "Some of these results are doubtful; see the notes after them.", "electron_barrier_eV": -0.07, "hole_barrier_eV": 0.82, "hse06_band_gap_eV": 0.75, "interface_energy_J_per_m2": 1.26, "interface_energy_with_no_reservoir_J_per_m2": 1.5, "values_are": "means over the cells", "cells_without_a_result": 0, "barrier_standard_error_eV": 0.14, "barrier_standard_error_is": "from the 0.14 eV by which such a contact's cells usually scatter", "chemical_potentials_against_the_elements_eV": {"In": -0.37, "As": -0.39, "P": -0.37, "Cr": -0.03, "Ga": -0.1}, "cells": [{"contact_face": "(100)", "contact_strains_percent": [4.3, 4.3], "area_angstrom2": 90.2, "formula": "As25Cr81Ga28In45P27", "electron_barrier_eV": -0.07, "hole_barrier_eV": 0.82, "interface_energy_J_per_m2": 1.26, "rough_electron_barriers_at_the_semiconductors_upper_and_lower_faces_from_the_field_in_its_middle_eV": [-0.17, 0.02], "k_mesh": [4, 4, 1], "largest_force_eV_per_angstrom": 0.104, "relaxation_settled": true, "thickest_mixed_layer_angstrom": 0.6, "contact_atoms": 109, "contact_atoms_over_3.6_angstrom_from_the_semiconductors": 76, "structure_from_the_learned_potential": {"lattice_angstrom": [[-8.495, 4.248, 0.0], [-4.247, -8.496, 0.0], [-3.297, 2.997, 43.27]], "species": ["Ga", "Cr", "Cr", "Ga", "Ga", "Ga", "Cr", "Cr", "Cr", "Cr", "Cr", "Cr", "Cr", "Cr", "Cr", "Cr", "Cr", "Cr", "Cr", "Cr", "Cr", "Cr", "Ga", "Cr", "Cr", "Ga", "Ga", "Ga", "P", "P", "P", "P", "Cr", "P", "P", "In", "In", "In", "In", "In", "As", "As", "As", "As", "As", "In", "In", "In", "In", "In", "P", "P", "P", "P", "P", "In", "In", "In", "In", "In", "As", "As", "As", "As", "As", "In", "In", "In", "In", "In", "P", "P", "P", "P", "P", "In", "In", "In", "In", "In", "As", "As", "As", "As", "As", "In", "In", "In", "In", "In", "P", "P", "P", "P", "P", "In", "In", "In", "In", "In", "As", "As", "As", "As", "As", "In", "In", "In", "In", "In", "P", "P", "P", "P", "P", "In", "In", "In", "In", "In", "As", "As", "As", "As", "As", "P", "Ga", "Ga", "Cr", "Cr", "Cr", "Cr", "Ga", "Ga", "Cr", "Cr", "Cr", "Cr", "Cr", "Cr", "Cr", "Cr", "Cr", "Ga", "Cr", "Cr", "Ga", "Cr", "Cr", "Cr", "Cr", "Cr", "Ga", "Ga", "Cr", "Cr", "Cr", "Cr", "Cr", "Cr", "Cr", "Cr", "Cr", "Cr", "Cr", "Cr", "Ga", "Ga", "Ga", "Ga", "Cr", "Cr", "Cr", "Cr", "Ga", "Ga", "Ga", "Ga", "Cr", "Cr", "Cr", "Cr", "Cr", "Cr", "Cr", "Cr", "Cr", "Cr", "Cr", "Cr", "Cr", "Cr", "Cr", "Cr", "Cr", "Cr", "Cr", "Cr", "Ga", "Ga", "Ga", "Ga", "Cr", "Cr", "Cr", "Cr"], "cartesian_positions_angstrom": [[-11.542, -3.055, -17.259], [-5.702, -7.265, -17.219], [-2.604, -0.997, -17.188], [-5.243, -0.943, -17.138], [-7.332, -5.174, -17.157], [-9.454, 1.209, -17.126], [-4.692, -5.247, -17.134], [-9.976, -5.158, -17.126], [-7.857, -0.883, -17.122], [-3.604, -3.0, -17.115], [-8.937, -3.064, -17.122], [-6.831, 1.183, -17.1], [-4.186, 1.212, -15.989], [-8.381, 3.39, -15.976], [-6.361, -3.071, -15.943], [-10.564, -0.906, -15.929], [-4.217, -6.893, -15.164], [-10.414, -3.624, -15.096], [-6.171, -5.808, -15.02], [-8.514, -4.586, -15.016], [-2.118, -2.422, -14.989], [-6.382, -0.327, -14.984], [-2.069, 0.136, -14.997], [-8.298, 0.686, -14.97], [-4.13, -1.355, -14.94], [-4.202, -4.067, -14.864], [-8.436, -1.92, -14.836], [-6.282, 2.29, -14.794], [-6.02, -2.227, -13.776], [-8.784, 2.579, -13.766], [-11.062, -1.836, -13.745], [-7.857, -6.147, -13.475], [-6.327, -4.426, -13.214], [-3.212, -2.282, -13.082], [-4.839, -6.242, -13.061], [-9.048, -3.761, -12.482], [-4.47, 0.111, -12.454], [-8.455, 0.023, -12.373], [-0.249, -0.012, -11.752], [-4.162, -4.076, -11.454], [-6.424, 0.028, -10.637], [-6.638, -4.206, -10.575], [-10.685, -4.254, -10.5], [-2.47, -0.022, -10.463], [-10.342, -0.046, -10.392], [-6.355, 2.066, -8.959], [-10.608, -2.164, -8.892], [-6.389, -6.352, -8.99], [-6.374, -2.076, -9.002], [-2.118, -2.113, -8.918], [-8.495, -6.372, -7.501], [-8.495, -2.124, -7.501], [-4.247, -6.372, -7.501], [-4.247, -2.124, -7.501], [-8.495, 2.124, -7.501], [-8.495, -4.248, -6.048], [-8.495, 0.0, -6.048], [-4.247, -4.248, -6.048], [-4.247, 0.0, -6.048], [0.0, 0.0, -6.048], [-10.618, -4.248, -4.501], [-10.618, 0.0, -4.501], [-6.371, -4.248, -4.501], [-6.371, 0.0, -4.501], [-2.124, 0.0, -4.501], [-6.371, 2.124, -2.952], [-10.618, -2.124, -2.952], [-6.371, -6.372, -2.952], [-6.371, -2.124, -2.952], [-2.124, -2.124, -2.952], [-8.495, -6.372, -1.5], [-8.495, -2.124, -1.5], [-4.247, -6.372, -1.5], [-4.247, -2.124, -1.5], [-8.495, 2.124, -1.5], [-8.495, -4.248, -0.047], [-8.495, 0.0, -0.047], [-4.247, -4.248, -0.047], [-4.247, 0.0, -0.047], [0.0, 0.0, -0.047], [-10.618, -4.248, 1.5], [-10.618, 0.0, 1.5], [-6.371, -4.248, 1.5], [-6.371, 0.0, 1.5], [-2.124, 0.0, 1.5], [-6.371, 2.124, 3.048], [-10.618, -2.124, 3.048], [-6.371, -6.372, 3.048], [-6.371, -2.124, 3.048], [-2.124, -2.124, 3.048], [-8.495, -6.372, 4.501], [-8.495, -2.124, 4.501], [-4.247, -6.372, 4.501], [-4.247, -2.124, 4.501], [-8.495, 2.124, 4.501], [-8.495, -4.248, 5.954], [-8.495, 0.0, 5.954], [-4.247, -4.248, 5.954], [-4.247, 0.0, 5.954], [0.0, 0.0, 5.954], [-10.618, -4.248, 7.501], [-10.618, 0.0, 7.501], [-6.371, -4.248, 7.501], [-6.371, 0.0, 7.501], [-2.124, 0.0, 7.501], [-6.22, 2.118, 9.02], [-10.6, -2.125, 9.018], [-6.5, -6.343, 9.058], [-6.255, -2.147, 9.063], [-2.306, -2.116, 9.015], [-8.508, 2.07, 10.218], [-4.285, -6.358, 10.423], [-8.458, -2.251, 10.456], [-4.247, -2.316, 10.666], [-8.51, -6.209, 10.692], [-4.237, -8.591, 11.592], [-8.516, -0.021, 11.604], [-4.258, -0.032, 11.882], [-8.493, -3.906, 12.46], [-4.277, -4.925, 12.529], [-6.547, 0.671, 13.261], [-1.973, -0.695, 13.257], [-5.695, -2.759, 13.772], [-11.314, -3.722, 13.782], [-9.946, -0.621, 13.79], [-7.028, -5.715, 13.944], [-5.355, -7.5, 15.021], [-7.438, -1.076, 15.039], [-3.319, -5.864, 15.033], [-9.448, -2.737, 15.031], [-5.224, -4.88, 15.098], [-7.548, -3.698, 15.09], [-9.579, -5.373, 15.151], [-3.227, -3.212, 15.153], [-1.036, -1.753, 15.242], [-7.535, 1.646, 15.243], [-3.33, -0.549, 15.252], [-5.222, 0.45, 15.256], [-7.492, -6.462, 16.113], [-11.742, -4.352, 16.159], [-9.553, 0.013, 16.152], [-5.325, -2.147, 16.19], [-1.664, -0.118, 17.256], [-10.64, -2.174, 17.218], [-6.895, 0.027, 17.272], [-4.78, -6.377, 17.275], [-6.404, -4.317, 17.268], [-8.013, -2.228, 17.282], [-5.903, 2.01, 17.326], [-2.652, -2.111, 17.333], [-3.782, -4.392, 17.333], [-9.009, -4.206, 17.332], [-8.528, 2.076, 17.459], [-4.274, -0.049, 17.466], [-5.356, -2.207, 18.348], [-7.453, -6.398, 18.367], [-9.604, -0.082, 18.356], [-11.694, -4.266, 18.337], [-5.417, 0.529, 19.57], [-7.521, -3.733, 19.479], [-1.178, -1.611, 19.569], [-3.269, -5.873, 19.469], [-7.384, 1.508, 19.569], [-9.533, -2.723, 19.473], [-3.139, -0.625, 19.574], [-5.283, -4.872, 19.483], [-7.458, -1.106, 19.493], [-9.588, -5.35, 19.513], [-3.224, -3.245, 19.52], [-5.338, -7.495, 19.485], [-5.344, -2.168, 20.668], [-7.458, -6.432, 20.629], [-9.583, -0.055, 20.647], [-11.72, -4.297, 20.677], [-4.278, -0.043, 21.756], [-6.407, -4.304, 21.691], [-8.536, 2.06, 21.754], [-10.647, -2.16, 21.704], [-6.907, 0.001, 21.729], [-9.026, -4.224, 21.704], [-2.662, -2.114, 21.729], [-4.782, -6.368, 21.708], [-8.022, -2.229, 21.711], [-5.908, 2.01, 21.713], [-3.782, -4.361, 21.717], [-1.65, -0.104, 21.724], [-5.349, -2.179, 22.783], [-7.449, -6.422, 22.797], [-9.589, -0.062, 22.804], [-11.718, -4.287, 22.74], [-5.413, 0.51, 23.952], [-7.54, -3.737, 23.886], [-1.172, -1.614, 23.95], [-3.276, -5.854, 23.925], [-7.404, 1.496, 23.943], [-9.518, -2.739, 23.908], [-3.144, -0.615, 23.948], [-5.252, -4.878, 23.873], [-7.464, -1.118, 23.942], [-9.611, -5.36, 23.89], [-3.226, -3.234, 23.926], [-5.321, -7.497, 23.933], [-5.333, -2.146, 25.132], [-7.465, -6.424, 25.065], [-9.598, -0.052, 25.103], [-11.717, -4.302, 25.169]]}, "structure_relaxed_in_r2scan": {"lattice_angstrom": [[-8.495, 4.248, 0.0], [-4.247, -8.496, 0.0], [-3.3, 2.983, 43.313]], "species": ["Ga", "Cr", "Cr", "Ga", "Ga", "Ga", "Cr", "Cr", "Cr", "Cr", "Cr", "Cr", "Cr", "Cr", "Cr", "Cr", "Cr", "Cr", "Cr", "Cr", "Cr", "Cr", "Ga", "Cr", "Cr", "Ga", "Ga", "Ga", "P", "P", "P", "P", "Cr", "P", "P", "In", "In", "In", "In", "In", "As", "As", "As", "As", "As", "In", "In", "In", "In", "In", "P", "P", "P", "P", "P", "In", "In", "In", "In", "In", "As", "As", "As", "As", "As", "In", "In", "In", "In", "In", "P", "P", "P", "P", "P", "In", "In", "In", "In", "In", "As", "As", "As", "As", "As", "In", "In", "In", "In", "In", "P", "P", "P", "P", "P", "In", "In", "In", "In", "In", "As", "As", "As", "As", "As", "In", "In", "In", "In", "In", "P", "P", "P", "P", "P", "In", "In", "In", "In", "In", "As", "As", "As", "As", "As", "P", "Ga", "Ga", "Cr", "Cr", "Cr", "Cr", "Ga", "Ga", "Cr", "Cr", "Cr", "Cr", "Cr", "Cr", "Cr", "Cr", "Cr", "Ga", "Cr", "Cr", "Ga", "Cr", "Cr", "Cr", "Cr", "Cr", "Ga", "Ga", "Cr", "Cr", "Cr", "Cr", "Cr", "Cr", "Cr", "Cr", "Cr", "Cr", "Cr", "Cr", "Ga", "Ga", "Ga", "Ga", "Cr", "Cr", "Cr", "Cr", "Ga", "Ga", "Ga", "Ga", "Cr", "Cr", "Cr", "Cr", "Cr", "Cr", "Cr", "Cr", "Cr", "Cr", "Cr", "Cr", "Cr", "Cr", "Cr", "Cr", "Cr", "Cr", "Cr", "Cr", "Ga", "Ga", "Ga", "Ga", "Cr", "Cr", "Cr", "Cr"], "cartesian_positions_angstrom": [[-11.55, -3.018, -17.303], [-5.725, -7.271, -17.189], [-2.619, -0.98, -17.174], [-5.253, -0.923, -17.121], [-7.327, -5.168, -17.154], [-9.473, 1.226, -17.084], [-4.707, -5.24, -17.165], [-9.974, -5.139, -17.127], [-7.871, -0.862, -17.161], [-3.605, -2.982, -17.139], [-8.927, -3.043, -17.155], [-6.832, 1.214, -17.105], [-4.161, 1.22, -15.991], [-8.351, 3.421, -15.964], [-6.375, -3.073, -15.941], [-10.577, -0.893, -15.927], [-4.22, -6.927, -15.166], [-10.399, -3.581, -15.168], [-6.135, -5.795, -14.98], [-8.494, -4.543, -15.027], [-2.122, -2.488, -14.901], [-6.389, -0.32, -14.973], [-2.065, 0.111, -14.967], [-8.247, 0.731, -14.969], [-4.143, -1.341, -14.926], [-4.205, -4.074, -14.935], [-8.445, -1.875, -14.934], [-6.249, 2.323, -14.82], [-5.988, -2.216, -13.799], [-8.806, 2.577, -13.753], [-11.056, -1.814, -13.815], [-7.863, -6.037, -13.447], [-6.28, -4.398, -13.171], [-3.337, -2.329, -13.07], [-4.736, -6.192, -13.039], [-8.967, -3.383, -12.5], [-4.459, 0.2, -12.445], [-8.44, -0.344, -12.402], [-0.155, 0.002, -11.745], [-4.161, -4.107, -11.333], [-6.421, 0.017, -10.648], [-6.648, -4.244, -10.553], [-10.575, -4.256, -10.548], [-2.426, -0.032, -10.513], [-10.308, -0.019, -10.381], [-6.358, 2.076, -8.989], [-10.612, -2.177, -8.923], [-6.388, -6.383, -8.988], [-6.37, -2.082, -9.01], [-2.124, -2.101, -8.921], [-8.495, -6.372, -7.501], [-8.495, -2.124, -7.501], [-4.247, -6.372, -7.501], [-4.247, -2.124, -7.501], [-8.495, 2.124, -7.501], [-8.495, -4.248, -6.048], [-8.495, 0.0, -6.048], [-4.247, -4.248, -6.048], [-4.247, 0.0, -6.048], [0.0, 0.0, -6.048], [-10.618, -4.248, -4.501], [-10.618, 0.0, -4.501], [-6.371, -4.248, -4.501], [-6.371, 0.0, -4.501], [-2.124, 0.0, -4.501], [-6.371, 2.124, -2.952], [-10.618, -2.124, -2.952], [-6.371, -6.372, -2.952], [-6.371, -2.124, -2.952], [-2.124, -2.124, -2.952], [-8.495, -6.372, -1.5], [-8.495, -2.124, -1.5], [-4.247, -6.372, -1.5], [-4.247, -2.124, -1.5], [-8.495, 2.124, -1.5], [-8.495, -4.248, -0.047], [-8.495, 0.0, -0.047], [-4.247, -4.248, -0.047], [-4.247, 0.0, -0.047], [0.0, 0.0, -0.047], [-10.618, -4.248, 1.5], [-10.618, 0.0, 1.5], [-6.371, -4.248, 1.5], [-6.371, 0.0, 1.5], [-2.124, 0.0, 1.5], [-6.371, 2.124, 3.048], [-10.618, -2.124, 3.048], [-6.371, -6.372, 3.048], [-6.371, -2.124, 3.048], [-2.124, -2.124, 3.048], [-8.495, -6.372, 4.501], [-8.495, -2.124, 4.501], [-4.247, -6.372, 4.501], [-4.247, -2.124, 4.501], [-8.495, 2.124, 4.501], [-8.495, -4.248, 5.954], [-8.495, 0.0, 5.954], [-4.247, -4.248, 5.954], [-4.247, 0.0, 5.954], [0.0, 0.0, 5.954], [-10.618, -4.248, 7.501], [-10.618, 0.0, 7.501], [-6.371, -4.248, 7.501], [-6.371, 0.0, 7.501], [-2.124, 0.0, 7.501], [-6.195, 2.113, 9.044], [-10.603, -2.126, 9.007], [-6.523, -6.346, 9.083], [-6.219, -2.148, 9.09], [-2.317, -2.112, 9.038], [-8.504, 2.088, 10.197], [-4.28, -6.341, 10.402], [-8.457, -2.228, 10.425], [-4.229, -2.275, 10.739], [-8.514, -6.236, 10.753], [-4.21, -8.566, 11.577], [-8.561, -0.004, 11.585], [-4.247, -0.011, 12.135], [-8.548, -3.884, 12.41], [-4.21, -4.821, 12.45], [-6.648, 0.742, 13.244], [-1.874, -0.809, 13.242], [-5.668, -2.793, 13.748], [-11.253, -3.772, 13.755], [-10.015, -0.588, 13.76], [-7.084, -5.701, 13.888], [-5.346, -7.543, 15.01], [-7.459, -1.045, 15.033], [-3.351, -5.914, 14.977], [-9.433, -2.702, 14.972], [-5.248, -4.944, 15.027], [-7.542, -3.661, 15.025], [-9.528, -5.341, 15.148], [-3.271, -3.257, 15.154], [-1.022, -1.829, 15.258], [-7.535, 1.73, 15.257], [-3.353, -0.522, 15.17], [-5.202, 0.423, 15.174], [-7.456, -6.501, 16.115], [-11.732, -4.361, 16.172], [-9.561, 0.023, 16.163], [-5.346, -2.089, 16.164], [-1.663, -0.123, 17.248], [-10.641, -2.17, 17.168], [-6.884, 0.03, 17.258], [-4.794, -6.388, 17.272], [-6.398, -4.298, 17.198], [-8.004, -2.209, 17.28], [-5.895, 2.009, 17.289], [-2.662, -2.105, 17.295], [-3.781, -4.389, 17.319], [-9.011, -4.206, 17.312], [-8.525, 2.075, 17.483], [-4.271, -0.041, 17.433], [-5.351, -2.216, 18.322], [-7.438, -6.371, 18.326], [-9.621, -0.093, 18.323], [-11.673, -4.25, 18.309], [-5.392, 0.518, 19.58], [-7.484, -3.745, 19.452], [-1.171, -1.622, 19.595], [-3.23, -5.895, 19.45], [-7.383, 1.52, 19.596], [-9.567, -2.705, 19.451], [-3.161, -0.62, 19.582], [-5.315, -4.856, 19.45], [-7.463, -1.105, 19.489], [-9.574, -5.348, 19.51], [-3.225, -3.252, 19.52], [-5.335, -7.493, 19.487], [-5.342, -2.13, 20.668], [-7.458, -6.459, 20.651], [-9.563, -0.039, 20.677], [-11.725, -4.314, 20.699], [-4.275, -0.043, 21.799], [-6.4, -4.297, 21.669], [-8.532, 2.064, 21.794], [-10.645, -2.168, 21.695], [-6.904, -0.006, 21.726], [-9.024, -4.241, 21.72], [-2.662, -2.116, 21.734], [-4.786, -6.376, 21.722], [-8.017, -2.223, 21.72], [-5.9, 2.02, 21.725], [-3.776, -4.356, 21.732], [-1.647, -0.092, 21.728], [-5.342, -2.206, 22.801], [-7.43, -6.392, 22.804], [-9.604, -0.078, 22.807], [-11.704, -4.276, 22.77], [-5.38, 0.498, 24.009], [-7.522, -3.732, 23.889], [-1.14, -1.626, 23.995], [-3.246, -5.87, 23.938], [-7.425, 1.519, 23.993], [-9.533, -2.727, 23.932], [-3.172, -0.587, 24.008], [-5.256, -4.864, 23.878], [-7.458, -1.106, 23.942], [-9.595, -5.365, 23.924], [-3.21, -3.228, 23.937], [-5.325, -7.493, 23.954], [-5.327, -2.119, 25.129], [-7.467, -6.454, 25.116], [-9.581, -0.046, 25.148], [-11.718, -4.314, 25.214]]}}], "notes_on_the_results": {"notes": ["in cell 1 the two interfaces together are rich in the semiconductor's anions, as the search could choose among a face's endings and add atoms; a real contact with fewer to draw on could have another barrier", "at electron barriers under 0.10 eV the Fermi level is inside r²SCAN's own conduction band, whose electrons may hold the barrier up", "the search could add or remove atoms at the chemical potentials given, as if from a reservoir, and the interface energy includes what that gained; had the two crystals been their only source, with pure elements left over or the alloy's proportions shifted, the same cells would give 1.50 J/m², or less if those elements reacted in turn", "along (001) this ordered alloy is a stack of pure planes, and the search tried only three of each face's four endings, so which parent compound's layer meets the contact, and a surplus of up to a plane, may come from that limit or from only a slight preference"]}, "run_times": ["structure search with the learned potential PET-MAD, 3 runs (95 to 209 atoms): 672 to 1,679 s each on 16 vCPUs (AMD EPYC).", "r²SCAN relaxation in our DFT code (206 atoms): 403 s on 60 vCPUs (AMD EPYC).", "r²SCAN single point in our DFT code (206 atoms): 1,111 s on 60 vCPUs (AMD EPYC)."]}